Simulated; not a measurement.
{"formula": "ScAu4Zn6", "space_group": "P-6m2", "property": "optical response and colour of a metal", "method": {"name": "r²SCAN", "program": "dft", "known_error": "In our tests on 21 metals, its reflectance near 633 nm missed the measured one by 4 percentage points in the median, but by 19 to 28 in copper, TiN and AuAl₂, and in an earlier test by 38 in VN."}, "notes": ["The spectrum is that of independent particles, without local fields or spin–orbit coupling. The free electrons' damping isn't calculated, but taken as 0.1 eV. The transitions between bands are smeared by 0.1 eV, and their lifetimes, which would smooth peaks and dips, are left out.", "A reflectance is a flat surface's at normal incidence, and the colour is that of its mirror reflection in daylight. They and ε are means over polarisations. The film is free-standing and has that mean ε, and the sunlight is AM1.5G. The sphere is far smaller than the wavelength, and a value for a range is a mean over photon energy.", "r²SCAN puts the filled d bands of Au too high, so any transitions from them begin too low, in a true metal by some tenths of an eV.", "The lowest plasmon is taken as the first energy at which ε₁ rises through zero with an ε₂ under 2, or under 5 if that zero is sharp. The strongest peak of energy loss can lie far higher. Over 8 eV ε₁ often grazes zero, so the plasmon can be many eV wide, and another zero could have counted. Its energy hasn't been tested against measurement."], "values": {"unscreened_plasma_energy_of_free_electrons_eV": 5.64, "least_unscreened_plasma_energy_over_polarisations_eV": 5.32, "polarisation_of_plasmon_and_onset": "along c", "lowest_plasmon_eV": 10.42, "interband_onset_eV": null, "reflectance_percent": {"450 nm": 70, "550 nm": 72, "633 nm": 74, "650 nm": 74}, "permittivity_at_633_nm": {"ε1": -19, "ε2": 23}, "interband_ε2": {"0.5 eV": 100, "0.75 eV": 75, "1 eV": 55, "1.25 eV": 46, "1.5 eV": 33, "2 eV": 22, "3 eV": 9.6, "5 eV": 4.0}, "plasmonic_quality_−ε1/ε2_at_633_nm": 0.81, "colour_CIELAB": {"L*": 88, "a*": 1, "b*": 2, "C*": 2}, "sunlight_absorbed_by_an_opaque_piece_percent": 25, "daylight_through_a_10_nm_film_percent": 19, "width_of_hyperbolic_range_eV": 0.0, "absorption_of_a_small_sphere_in_water_um2_per_um3": {"400 to 700 nm": 13, "700 to 1350 nm": 2.9}, "mean_interband_ε2_from_800_to_2500_nm": 59}, "structure": {"cell": {"a": 7.718, "c": 3.664}, "sites": [["Sc", "1a", 0, 0, 0], ["Au", "1c", "1/3", "2/3", 0], ["Au", "3k", 0.8156, 0.1844, 0.5], ["Zn", "3j", 0.5315, 0.4685, 0], ["Zn", "3k", 0.1942, 0.8058, 0.5]], "relaxed_in": "r²SCAN", "starting_structure": "a calculated one from the Alexandria database"}, "ground_state": {"method": "r²SCAN", "program": "dft", "energy_above_hull_meV_per_atom": 71, "magnetic_order": "none"}, "notes_on_the_results": {"notes": ["The free electrons' plasma energy is 5.64 eV (5.3 across c and 6.2 along c). The plasmon is given for light polarised along c, where the crystal conducts best. With the transitions between bands, the lowest plasmon lies at 10.42 eV, where that polarisation's ε₁ rises through zero and ε₂, with the free electrons' part, is 1.5.", "For light polarised along c, the ε₂ of the transitions between bands is already over 1 at 0.3 eV, the lowest energy that is looked at, so no onset is given. A clear window, in which it stays under 1 just above the plasmon, is looked for only where the plasmon lies under 5 eV.", "The absorption of a small sphere of it in water has no strong, clear peak between 0.5 and 5 eV, but rises to 118 μm² per μm³ by 5 eV. The sphere's plasmon needs ε₁ near −3.5 and a small ε₂."]}, "run_times": {"this_property": ["r²SCAN single point with independent-particle optics (11 atoms, 432 k-points, 145 bands, k·p interpolation between the k-points): 3.6 min on 4 vCPUs (Intel Xeon)."]}}